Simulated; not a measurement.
{"formula": "Mg2ZnO3", "space_group": "Cmc2_1", "property": "point defect", "of": {"defect": "Al on Mg's site"}, "method": {"name": "HSE06 supercell at one k-point, with the atoms held where r²SCAN left them after a search in PBEsol, and corrected for its size", "program": "VASP 6.6.1, with our DFT code for the band gap and the permittivities, and pydefect 0.10.1 for the correction"}, "notes": ["Charges from +1 to −1 were calculated, in a supercell of 72 atoms whose images lie 9.8 Å apart. There, at one mean-value k-point, away from Γ, VASP relaxed ten defect structures with PBEsol, and then, with r²SCAN, the best at each charge that the defect held. A relaxation stops, often at its first step in the second functional, once it is predicted to gain under 4 meV more in the first or 8 meV in the second, and that gain is counted. One that runs out of steps may have up to 50 meV left. The size correction (after Kumagai and Oba) uses a static permittivity of 6.1 to 7.3 by axis.", "Only the nearest neighbours are listed, so longer bonds may be left out.", "The remaining notes are on the crystal's structure and ground state.", "The gap in r²SCAN is typically 20 to 30% too narrow, by our tests."], "caution": "Some of these results are doubtful; see the notes after them.", "structure": {"cell": {"a": 9.781, "b": 5.645, "c": 5.131}, "sites": [["Mg", "8b", 0.1663, 0.168, 0], ["Zn", "4a", 0, 0.3324, 0.4979], ["O", "4a", 0, 0.3329, 0.8865], ["O", "8b", 0.1677, 0.1648, 0.3856]], "relaxed_in": "r²SCAN", "starting_structure": "a calculated one from the Alexandria database"}, "values": {"host_band_gap_eV": 4.3, "stable_charges": [1, 0], "transition_levels": [{"charges": "+1/0", "above_valence_band_eV": 4.19, "below_conduction_band_eV": 0.11, "kind": "shallow donor"}]}, "ground_state": {"method": "r²SCAN", "program": "our DFT code", "energy_above_hull_meV_per_atom": 72, "magnetic_order": "none"}, "notes_on_the_results": {"notes": ["VASP then ran HSE06 on two of the defect's structures and on the perfect cell, with the atoms held. Those are the states that were stable in r²SCAN or might become so, and the hybrid hasn't tested any other charge. The valence-band top is the perfect cell's highest level, moved by r²SCAN's step from its k-point to the true top, and the gap of 4.3 eV is HSE06's by our DFT code.", "As the Fermi level rises through the gap, the defect's charge goes from +1 to 0. (+1/0) is shallow: no deeper state of its electron was found, and a hydrogen-like model with a calculated band mass of 0.34 free-electron masses binds it by roughly 0.11 eV. No negative state was found to be stable in the gap.", "Counting from the valence-band top, the study from r²SCAN's energies, in the same gap, has (+1/0) shallow, about 0.11 eV from the conduction-band bottom by a hydrogen-like model.", "At a charge of +1, it has 4 O at 1.80 Å, where Mg had 4 O at 1.97 Å.", "In HSE06 some of the charge is in a band at a charge of 0, so that state is left out.", "At a charge of −1 the extra electrons spread widely from each of the search's usual starting structures that settled in PBEsol, whose conduction band lies too low. So four distorted starting structures were relaxed again at a k-point where that band lies 0.94 eV higher. None gave a settled structure with those electrons localised in the gap. A DX centre isn't ruled out.", "These further numbers aren't settled. A state at a charge of 0 isn't counted, since some of the charge is in a band. If it is counted, then by HSE06's own states, at +1 and 0, (+1/0) lies 0.17 eV inside the conduction band. The energy of so spread an electron depends on the cell. At its one k-point, the perfect crystal's lowest empty level lies 0.72 eV above the conduction-band bottom, and the electron gains up to 0.15 eV by exchange with itself.", "A shallow level's depth isn't the hybrid's own, since the model takes its mass and permittivity from the study in r²SCAN. HSE06 often makes so wide a gap too narrow, by a few tenths of an eV or, in the widest, by over 2 eV, so levels may lie further from one edge or both than is given, and one just inside the true gap may be missed.", "The remaining notes are on the crystal's structure and ground state.", "Another structure of this formula, one from the Materials Project in space group P-3m1, lies 38 meV per atom below the crystal."], "on_the_method": {"known_error": "Twenty donors' levels were 0.13 eV from measured ones on average, but the eight deeper than 0.1 eV were 0.3 off and the worst 1.2."}}, "run_times": {"this_property": ["Our DFT code, r²SCAN single point (12 atoms, 72 k-points): 8 s on 4 vCPUs (AMD EPYC).", "Our DFT code, HSE06 single point (12 atoms, 36 k-points): 18 s on 16 vCPUs (AMD EPYC).", "Our DFT code, r²SCAN single point with band energies (12 atoms, 150 k-points, bands at 4 k-points): 12 s on 4 vCPUs (AMD EPYC).", "Our DFT code, r²SCAN DFPT Γ-point phonons, permittivity and Born charges with their ground state (12 atoms, 72 k-points, further k-points of its own for the field's response): 24 s on 16 vCPUs (AMD EPYC).", "pydefect, finite-size charge corrections, 10 runs: 2 to 3 s each on 4 vCPUs (AMD EPYC), summing to 21 s.", "Its runs, timed or not, include those on the perfect crystal, and the semilocal search for the defect's structures."]}}